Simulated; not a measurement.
{"formula": "Ti4Fe3Cu", "space_group": "P4/mmm", "property": "magnetocrystalline anisotropy and orbital moments", "method": {"name": "r²SCAN with spin–orbit coupling, in the projected form, by second variation, summed by tetrahedra", "program": "dft", "known_error": "On 20 ferromagnetic metals in our tests, given their measured structures and orders, it had the measured easy direction for 16 and the anisotropy constant within a factor of two for 10, but another order can reverse its sign. r²SCAN has no unique form for spins that can tilt. On 60 random magnets with small cells, in the DFT code but with smearing, older PAW data and coarser k-meshes, the spin–orbit part in its multicollinear form, which we trust less, differed from the projected form's by a median of 21%, and had the other sign for 6. In the projected form, second variation came within 10% of self-consistent runs for 56 of the 58 of those that had both."}, "notes": ["The anisotropy is for 0 K, and includes the dipolar energy. We haven't tested the orbital moments against measurements.", "An element's sites are numbered as they come in the structure.", "The remaining notes are on the crystal's structure and ground state.", "r²SCAN puts the magnetic metals Cr, Fe and Co too low in energy beside many of their compounds, so one that has been made can seem unstable, most of all where that element is among its competing phases.", "r²SCAN can give a metal moments that are too large, or that the real one lacks, and can choose the wrong order."], "values": {"anisotropy_constant_MJ_per_m3": -0.23, "anisotropy_energy_meV_per_magnetic_atom": -0.053, "easy_plane_at_right_angles_to": "c", "direction_is_clear_of_the_k_point_error": true, "spin_magnetisation_T": 0.06, "orbital_moments_μB": {"spins along c": {"Ti1": -0.016, "Ti2": -0.013, "Fe1": 0.025, "Fe2": 0.028}, "spins along a": {"Ti1": -0.016, "Ti2": -0.01, "Fe1": 0.026, "Fe2": 0.027}}}, "structure": {"cell": {"a": 2.995, "c": 12.049}, "sites": [["Ti", "2g", 0, 0, 0.1221], ["Ti", "2g", 0, 0, 0.3657], ["Fe", "1c", 0.5, 0.5, 0], ["Fe", "2h", 0.5, 0.5, 0.2496], ["Cu", "1d", 0.5, 0.5, 0.5]], "relaxed_in": "r²SCAN", "starting_structure": "a calculated one from the Alexandria database"}, "ground_state": {"method": "r²SCAN", "program": "dft", "energy_above_hull_meV_per_atom": 25, "magnetic_order": "ferrimagnetic", "kind_of_order_is_decided_in_this_method": false}, "notes_on_the_results": {"notes": ["Spin–orbit coupling is added to the collinear state by second variation. In r²SCAN the spin moments within atomic spheres are Ti1 −0.71, Ti2 −0.58, Fe1 1.38, Fe2 1.58, Cu −0.05 μB. The magnetic atoms are taken to be those of Fe1 and Fe2.", "The spins lie in the plane at right angles to c. Along c they cost 0.053 meV per magnetic atom more, so K = −0.235 MJ/m³, to within about 0.024 from the k-points and how they are summed.", "In meV per magnetic atom, the energy along a less that along c is made of −0.0370 from spin–orbit coupling in second variation with smearing, −0.0108 from removing the smearing and −0.0050 from the dipolar fields between the atoms (without a sample's shape). Half the change in each element's spin–orbit energy is Ti −0.0017, Fe −0.0363, Cu +0.0014. That splits what two elements cause together equally between them, and would add up to the first part if second order were exact.", "Orbital moments are means over a site's atoms, projected on orthogonalised (Löwdin) atomic orbitals, in second variation, and positive where parallel to the atom's spin.", "The anisotropy field 2|K|/M would be 10.6 T, but no field, magnetic hardness or energy product is given as a value where μ₀M is under 0.2 T.", "The dipolar part is summed over the spin density of the run without spin–orbit coupling. It leaves out each atom's field on itself, taking an atom to be all the points that lie nearest to it.", "In its projected form, r²SCAN sees the spin density only along the direction that is being tested, so a tilt of the spins away from that direction has no exchange field.", "The finest k-mesh has 4,056 points. The directions' energies are summed on it by tetrahedra, which have no smearing but converge more slowly with the k-mesh. The density, the spin and orbital moments and the elements' shares have a Gaussian smearing of 0.1 eV. The PAW data and the cutoff, of 561 eV, are the defaults of the DFT code."]}, "run_times": {"this_property": ["r²SCAN single point (8 atoms, 507 k-points, spin-polarised): 64 s on 4 vCPUs (Intel Xeon).", "NumPy and SciPy, dipolar sum over the spin density: 8 s on 4 vCPUs (Intel Xeon).", "r²SCAN single point with force-theorem magnetic anisotropy, continued from the converged state (8 atoms, 507 k-points, 4,056-point k-mesh for the non-self-consistent bands, spin-polarised): 9.5 min on 4 vCPUs (Intel Xeon).", "Together these used 43 vCPU-minutes."]}}